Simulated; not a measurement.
{"formula": "Fe2CrGe", "space_group": "F-43m", "property": "Bader charges", "method": {"name": "r²SCAN, with Bader's analysis of the density", "program": "our DFT code", "known_error": "In our tests on over 100 crystals, our DFT code's and VASP's mean charges of an element differed by 0.01 e in the median, and by about 0.3 e at most, in perchlorates, where our DFT code's match a calculation with all the electrons."}, "notes": ["Sites are numbered by element in the order of the structure's list, and are given only where an element's atoms differ by 0.05 e or more.", "A Bader charge is not an oxidation state: in a salt it's usually smaller, and in an alloy it also counts how the atoms share the space.", "Our own script averages the atoms' charges, and gives any maximum of the density on a bond between two like atoms of a non-metal or metalloid to those atoms.", "Electrons between the atoms, as in an electride, count as an atom's unless the density has a maximum there.", "The remaining notes are on the crystal's structure and ground state.", "r²SCAN puts the magnetic metals Cr, Fe and Co too low in energy beside many of their compounds, so one that has been made can seem unstable, most of all where that element is among its competing phases.", "r²SCAN can give a metal moments that are too large, or that the real one lacks, and can choose the wrong order."], "structure": {"cell": {"a": 5.85}, "sites": [["Fe", "4a", 0, 0, 0], ["Fe", "4c", 0.25, 0.25, 0.25], ["Cr", "4b", 0.5, 0.5, 0.5], ["Ge", "4d", 0.75, 0.75, 0.75]], "relaxed_in": "r²SCAN", "starting_structure": "a calculated one from the Open Quantum Materials Database"}, "values": {"mean_charges_e": {"Fe": 0.03, "Cr": 0.57, "Ge": -0.62}, "charges_of_unlike_sites_e": {"Fe1": -0.05, "Fe2": 0.1}, "mean_basin_volumes_Å3": {"Fe": 11.8, "Cr": 10.8, "Ge": 15.6}}, "ground_state": {"method": "r²SCAN", "program": "our DFT code", "energy_above_hull_meV_per_atom": 69, "magnetic_order": "ferrimagnetic"}, "run_times": {"this_property": ["Our DFT code, r²SCAN single point with Bader charges (4 atoms, 16×16×16 k-mesh, spin-polarised): 55 s on 4 vCPUs (AMD EPYC)."]}}